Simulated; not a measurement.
{"formula": "Mg2Pt4CuSi3", "space_group": "P-4m2", "property": "plasma frequency and Fermi velocity", "method": {"name": "r²SCAN", "program": "The DFT code and BoltzTraP2 26.3.1", "known_error": "In our tests on 28 metals, its plasma frequencies missed the measured ones by 13% in the median and were mostly too high, most of all in the magnets Fe and FeSn, at 1.7 and 2.6 times the measured."}, "notes": ["BoltzTraP2 interpolated the bands from 315 irreducible k-points. The sums over the Fermi surface are at 300 K, without spin–orbit coupling. The plasma frequency is Drude's, unscreened. All electrons are taken to have one mean free path λ, which isn't calculated. Correlations that make electrons heavier are left out."], "values": {"plasma_frequency_eV": 4.29, "rms_fermi_velocity_1e5_m_per_s": 6.34, "resistivity_times_mean_free_path_1e-16_ohm_m2": 17.4, "lowest_plasma_frequency_eV": 3.37, "highest_plasma_frequency_eV": 4.68, "resistivity_times_mean_free_path_along_best_axis_1e-16_ohm_m2": 14.3, "resistivity_times_mean_free_path_along_worst_axis_1e-16_ohm_m2": 31.3}, "structure": {"cell": {"a": 3.873, "c": 10.807}, "sites": [["Mg", "2g", 0, 0.5, 0.282], ["Pt", "1a", 0, 0, 0], ["Pt", "1b", 0.5, 0.5, 0], ["Pt", "2g", 0, 0.5, 0.6514], ["Cu", "1c", 0.5, 0.5, 0.5], ["Si", "1d", 0, 0, 0.5], ["Si", "2g", 0, 0.5, 0.8632]], "relaxed_in": "r²SCAN", "starting_structure": "a calculated one from the Alexandria database"}, "ground_state": {"method": "r²SCAN", "program": "dft", "energy_above_hull_meV_per_atom": 96, "magnetic_order": "none"}, "notes_on_the_results": {"notes": ["The plasma frequency is 4.68 eV in the ab plane and 3.37 along c, with a root mean square of 4.29. On their own k-mesh, these sums have 0.28 states per eV and atom at the Fermi level.", "The resistivity times λ is 14.3 × 10⁻¹⁶ Ω m² in the ab plane and 31.3 along c, with a harmonic mean of 17.4."]}, "run_times": {"this_property": ["r²SCAN single point with band energies (10 atoms, 294 k-points, bands at 56 k-points): 29 s on 4 vCPUs (Intel Xeon).", "r²SCAN single point with band energies, 4 runs (10 atoms, 294 k-points): from 10 s (bands at 140 k-points) to 27 s (bands at 315 k-points) on 16 vCPUs, summing to 77 s.", "BoltzTraP2, band interpolation and Boltzmann transport, 3 runs (10 atoms): from 5 s (6 bands, 56 irreducible k-points) to 6 s (8 bands, 315 irreducible k-points) on 4 vCPUs (AMD EPYC), summing to 17 s.", "Together these used 24 vCPU-minutes."]}}